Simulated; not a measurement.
{"title": "On amorphous Al₂O₃ with 7.2 F per nm², one Al atom takes 3 Me₂amd in exchange for the surface's halide", "sort": "ligand exchange", "process": "A model of a step in thermal atomic layer etching. Materials and reagents are varied systematically, so this pair needn't be a known or workable etch.", "surface": "amorphous Al₂O₃ with 7.2 F per nm². The reacting atom is one of the top Al atoms, chosen for its bonds to F. It starts with 2 O and 2 F as neighbours, of which 1 F is terminal.", "notation": "Each energy is that of its equation's right side less the left, so it's negative where energy is released. What isn't in square brackets is a gas. Me₂amd is N,N'-dimethylacetamidinate.", "series": [{"series": "On fluorides and fluorinated surfaces, a metal atom takes 3 Me₂amd in exchange for the surface's halide", "what_changes": "the surface", "here": "amorphous Al₂O₃ with 7.2 F per nm²"}, {"series": "On surfaces of Al₂O₃ that end in a halide, a metal atom takes 3 Me₂amd in exchange for the surface's halide", "what_changes": "the face or the site", "here": "amorphous Al₂O₃ with 7.2 F per nm²"}, {"series": "On amorphous Al₂O₃ with 7.2 F per nm², one Al atom takes 3 of an anionic ligand in exchange for the surface's halide", "what_changes": "the ligand", "here": "Me₂amd"}, {"series": "On amorphous Al₂O₃ with 7.2 F per nm², one Al atom takes one Me₂amd after another", "what_changes": "their number", "here": 3}, {"series": "On fluorides and fluorinated surfaces, a metal atom takes as many Me₂amd as its valence", "what_changes": "the surface", "here": "amorphous Al₂O₃ with 7.2 F per nm²"}], "method": {"slab": "The slab was cut from a glass that the learned potential PET-MAD-S 1.6 quenched from the melt, and that r²SCAN+rVV10 relaxed to zero stress. Its lower part is held, and carries three split water molecules. That potential placed the water, and annealed the slab, and r²SCAN+rVV10 then chose among several forms. The top's F atoms took the places of the hydroxyls from four split water molecules. A search with that potential then led to a lower form of its top, which DFT confirmed and relaxed. For this record DFT relaxed all but the 52 held atoms of the slab's 103 (Al₃₆H₆O₅₃F₈), in a periodic cell of 10.36 by 10.70 Å at 90° (1.11 nm²) that is 30 Å high.", "dft": "Plane-wave PAW DFT in our DFT code, with a cutoff of 570 eV (around which the plane waves fade out), the Γ point alone, Gaussian smearing of 0.02 eV and a dipole correction. Each gas is one molecule in a box, at the same cutoff. Structures were converged on r²SCAN+rVV10's own forces, to 0.03 eV/Å unless a doubt says otherwise, by our optimiser, in which a learned potential only chooses the next point. Each energy is then a single point with a search for lower electronic states, magnetic ones included. The values in HSE06-D3(BJ), rev-vdW-DF2, RPBE and ωB97M-V are such single points on r²SCAN+rVV10's structures, and not those methods' own minima or saddles. RPBE has no dispersion term, so can put a state that dispersion binds, as it does a large adsorbed molecule, far too high.", "search": "Each changed surface was searched with the potential PET-MAD-S 1.6, learned from r²SCAN without spin, with D3(BJ) added, in 432 to 576 relaxations from random starts, short hot dynamics, ligands placed anew and hops of anions. Only forms in which every ligand is whole and bonded to the reacting atom, and no other metal atom has moved by over 1.6 Å, were counted. Those counts include a deeper search, from new starts and with more moves of anions, for the surface with 2 Me₂amd on its Al atom and 2 F fewer, the surface with 3 Me₂amd on its Al atom and 3 F fewer and the surface without its Al atom and 3 F. More starts were then made from these states' forms and their relatives' (with other ligands, or more or fewer, on this slab or a like one), and most were first relaxed and ranked with a second learned potential. Such a start led DFT to the given form of [the surface with 2 Me₂amd on its Al atom and 2 F fewer]. This record's counts and times leave out that ranking, and the starts that weren't kept. Molecules' shapes and spins were searched with the learned potential OrbMol-v2. DFT relaxed the lowest one or few of each, and its own lowest is given. A lower form may exist."}, "known_errors": ["This sort missed our check against the temperatures at which chlorosilanes and TiCl₄ begin to etch fluoride powders, which tests only an order. Over 17 cases, the energy of an atom's whole removal from one flat face in r²SCAN+rVV10 put 28 of 38 like pairs (74%) in the measured order, where the mark was 75% and chance gives 50%. Those cases rest on seven slabs, and no other ligand or sort of surface was tested.", "A search with twice the effort and another seed led DFT to a form of one of the changed surfaces over 0.1 eV lower in 11 of 46 repeated cases (by up to 1.33 eV). Those repeats were made without any deeper search. On halides, slabs with 1.5 to 2.1 times the atoms changed 12 cases' energies by 0.076 eV on average (2.1% of their mean size), and by at most 0.22. VASP, on the same structures and where it found the same total moments, changed 26 cases' energies by 0.035 eV on average (1.3% of their mean size), and by at most 0.18. A finer k-mesh changed 24 cases' energies by 0.007 eV on average (0.2% of their mean size), and by at most 0.08.", "With two or more ligands on the atom, one search alone can miss a far lower form. ", "Molecules and crystals passed our check of the changes between like cases, against measured or tabulated enthalpies, which include the vibrations that these energies lack. r²SCAN+rVV10's mean errors, with their shares of the enthalpies' mean size, were 0.17 eV (5%) for 19 sublimations of halides, 0.10 eV (9%) for 13 gaseous dimers and adducts, 0.31 eV (33%) for 9 gas reactions that each exchange two to four F for Cl (half of it from InF₃ alone) and 0.33 eV (35%) for 4 reactions that form gaseous acetylacetonates. In the first two groups its values mostly lie above the enthalpies. On r²SCAN+rVV10's structures the four shares were 4, 8, 50 and 52% in HSE06-D3(BJ); 11, 10, 39 and 46% in rev-vdW-DF2; 43, 42, 41 and 53% in RPBE; 4, 5, 35 and 24% in ωB97M-V.", "Energies are electronic ones, extrapolated to no smearing, with no zero-point, thermal or entropy terms and no spin–orbit coupling. They hold for this slab and coverage, and the slab's size wasn't varied for this case.", "These are differences between minima. No barrier was calculated, nor any decomposition of the ligands, and each gas is the one written molecule, though some would condense or form larger ones."], "doubts": ["This is one patch of 1.1 nm² of one glass, whose sites differ from each other and from other patches'.", "Some of these results are doubtful; see the notes after them."], "values": [{"quantity": "energy to take up the last ligand from its acid", "definition": "[the surface with 2 Me₂amd on its Al atom and 2 F fewer] + H(Me₂amd) → [the surface with 3 Me₂amd on its Al atom and 3 F fewer] + HF", "eV": {"r²SCAN+rVV10": 1.53, "HSE06-D3(BJ)": 1.26, "rev-vdW-DF2": 1.44, "RPBE": 2.34, "ωB97M-V": 1.52}, "agreement": "The 4 methods with dispersion agree on the sign, and span 0.27 eV, or 18% of r²SCAN+rVV10's value. RPBE, without dispersion, has the same sign as r²SCAN+rVV10."}, {"quantity": "energy for the atom to leave with its ligands", "definition": "[the surface with 3 Me₂amd on its Al atom and 3 F fewer] → [the surface without its Al atom and 3 F] + Al(Me₂amd)₃", "eV": {"r²SCAN+rVV10": 3.09, "HSE06-D3(BJ)": 3.19, "rev-vdW-DF2": 2.63, "RPBE": -0.2, "ωB97M-V": 3.2}, "agreement": "The 4 methods with dispersion agree on the sign, and span 0.57 eV, or 18% of r²SCAN+rVV10's value. RPBE, without dispersion, has the opposite sign to r²SCAN+rVV10."}, {"quantity": "energy for the atom to leave as its plain halide", "definition": "[the starting surface] → [the surface without its Al atom and 3 F] + AlF₃", "eV": {"r²SCAN+rVV10": 3.32, "HSE06-D3(BJ)": 3.21, "rev-vdW-DF2": 2.76, "RPBE": 1.75, "ωB97M-V": 3.16}, "agreement": "The 4 methods with dispersion agree on the sign, and span 0.56 eV, or 17% of r²SCAN+rVV10's value. RPBE, without dispersion, has the same sign as r²SCAN+rVV10."}, {"quantity": "energy of the whole removal from this site", "definition": "[the starting surface] + 3 H(Me₂amd) → [the surface without its Al atom and 3 F] + Al(Me₂amd)₃ + 3 HF", "eV": {"r²SCAN+rVV10": 4.26, "HSE06-D3(BJ)": 3.94, "rev-vdW-DF2": 3.69, "RPBE": 3.3, "ωB97M-V": 4.1}, "agreement": "The 4 methods with dispersion agree on the sign, and span 0.57 eV, or 13% of r²SCAN+rVV10's value. RPBE, without dispersion, has the same sign as r²SCAN+rVV10."}], "notes": ["With 2 Me₂amd, the Al atom has moved 2.9 Å from its site.", "With 3 Me₂amd, the Al atom has moved 2.4 Å from its site, and is already partly removed."], "states": {"about": "All of these are r²SCAN+rVV10's, unless a key names another method. An atom's number is its place in the cell, and a bonded neighbour is any atom within about 1.3 times the sum of the covalent radii. A slab's gap and edges are those of the whole thin slab at its k-points, surface states and underside included, so they aren't the material's own. Where a molecule has no bound empty level, its LUMO is a state of its box. The dipole is the whole cell's, and is positive where its positive end is on top. Numbers differ from state to state. Positions are those of the reacting atom, its ligands and their bonded neighbours, or of the atoms around a vacancy, with the vacuum along +z.", "each": [{"state": "the starting surface", "formula": "Al₃₆H₆O₅₃F₈", "bonded_neighbours_Å": {"Al84": "F101 1.64, F100 1.75, O86 1.78, O87 1.80"}, "bonds_that_tie_it_to_the_surface_Å": {"Al84": [1.75, 1.78, 1.8]}, "bader_charges_e": {"Al84": 2.6}, "gap_eV": {"r²SCAN+rVV10": 4.63, "HSE06-D3(BJ)": 5.66}, "band_edges_from_the_vacuum_eV": {"r²SCAN+rVV10": {"highest_filled": -8.27, "lowest_empty": -3.63}, "HSE06-D3(BJ)": {"highest_filled": -9.13, "lowest_empty": -3.47}}, "dipole_e_Å": -1.2, "positions_Å": "Al84 7.92 0.13 15.73; O86 7.71 1.89 15.75; O87 6.61 -0.63 14.77; F100 9.49 0.29 14.96; F101 8.12 -0.68 17.14"}, {"state": "the surface with 2 Me₂amd on its Al atom and 2 F fewer", "formula": "Al₃₆C₈H₂₄N₄O₅₃F₆", "other_starts_relaxed_by_dft_lie_higher_by_eV": [0.67, 0.75, 0.83, 0.94], "bonded_neighbours_Å": {"Al84": "F101 1.85, N117 1.92, N121 1.97, N102 2.00, O87 1.92, O78 2.08, C119 2.37"}, "bonds_that_tie_it_to_the_surface_Å": {"Al84": [1.85, 1.92, 2.08]}, "ligands'_bonds_to_metal_atoms_Å": ["Me₂amd: N102–Al84 2.00, N106–Al89 1.88", "Me₂amd: N117–Al84 1.92, C119–Al84 2.37, N121–Al84 1.97"], "rise_from_its_starting_place_Å": 0.66, "bader_charges_e": {"Al84": 2.58, "N102": -1.4, "N106": -1.46, "N117": -1.46, "N121": -1.45, "sum over the ligands": -1.61}, "gap_eV": {"r²SCAN+rVV10": 2.79, "HSE06-D3(BJ)": 3.58}, "dipole_e_Å": -0.03}, {"state": "the surface with 3 Me₂amd on its Al atom and 3 F fewer", "formula": "Al₃₆C₁₂H₃₃N₆O₅₃F₅", "other_starts_relaxed_by_dft_lie_higher_by_eV": [0.02, 0.39], "bonded_neighbours_Å": {"Al84": "O86 1.78, N120 1.92, N105 1.93, N131 1.96, N116 2.04, C118 2.41"}, "bonds_that_tie_it_to_the_surface_Å": {"Al84": [1.78]}, "ligands'_bonds_to_metal_atoms_Å": ["Me₂amd: N101–Al75 1.98, N105–Al84 1.93", "Me₂amd: N116–Al84 2.04, N120–Al84 1.92", "Me₂amd: N131–Al84 1.96, N135–Al75 1.92"], "rise_from_its_starting_place_Å": 1.83, "bader_charges_e": {"Al84": 2.55, "N101": -1.41, "N105": -1.44, "N116": -1.42, "N120": -1.47, "N131": -1.43, "N135": -1.45, "sum over the ligands": -2.49}, "gap_eV": {"r²SCAN+rVV10": 3.34, "HSE06-D3(BJ)": 4.12}, "band_edges_from_the_vacuum_eV": {"r²SCAN+rVV10": {"highest_filled": -4.33, "lowest_empty": -0.99}, "HSE06-D3(BJ)": {"highest_filled": -4.87, "lowest_empty": -0.75}}, "dipole_e_Å": 0.45, "positions_Å": "Al75 9.32 2.61 16.09; Al84 7.15 1.51 17.56; O86 7.62 2.05 15.93; N101 9.98 0.86 16.75; C102 11.43 0.87 16.90; C103 9.34 -0.22 17.21; C104 10.15 -1.42 17.59; N105 8.02 -0.20 17.40; C106 7.29 -1.46 17.55; H107 11.83 1.81 16.50; H108 11.74 0.81 17.95; H109 11.93 0.06 16.36; H110 10.81 -1.74 16.79; H111 9.54 -2.26 17.90; H112 10.80 -1.14 18.43; H113 7.20 -1.76 18.61; H114 6.30 -1.34 17.12; H115 7.76 -2.27 17.00; N116 6.05 3.19 17.94; C117 6.11 4.61 18.19; C118 5.04 2.42 18.29; C119 3.71 2.91 18.75; N120 5.37 1.12 18.18; C121 4.39 0.07 18.33; H122 5.37 5.18 17.63; H123 6.00 4.85 19.26; H124 7.10 4.96 17.88; H125 3.72 3.99 18.90; H126 3.41 2.43 19.69; H127 2.95 2.67 18.00; H128 3.60 0.37 19.02; H129 3.93 -0.20 17.38; H130 4.86 -0.82 18.74; N131 8.40 2.06 18.97; C132 8.10 1.40 20.24; C133 9.33 3.01 18.93; C134 9.91 3.59 20.19; N135 9.76 3.46 17.76; C136 10.64 4.62 17.72; H137 7.54 0.49 20.03; H138 7.47 2.02 20.90; H139 9.00 1.11 20.79; H140 9.89 4.68 20.14; H141 10.95 3.29 20.30; H142 9.36 3.28 21.08; H143 10.14 5.53 18.08; H144 11.55 4.47 18.31; H145 10.93 4.81 16.69"}, {"state": "H(Me₂amd)", "formula": "C₄H₁₀N₂", "other_starts_relaxed_by_dft_lie_higher_by_eV": [0.05], "bonded_neighbours_Å": {"H1": "N2 1.00"}, "bader_charges_e": {"H1": 0.39, "N6": -1.24}}, {"state": "HF", "formula": "HF", "bonded_neighbours_Å": {"H1": "F2 0.92"}, "bader_charges_e": {"H1": 0.72, "F2": -0.72}}, {"state": "the surface without its Al atom and 3 F", "formula": "Al₃₅H₆O₅₃F₅", "other_starts_relaxed_by_dft_lie_higher_by_eV": [0.28, 0.71], "bonded_neighbours_Å": {"O84": "Al82 1.69, Al75 1.70", "Al82": "O74 1.68, O84 1.69, O53 1.78, O85 1.92", "Al72": "O74 1.68, O78 1.76, O70 1.80, O59 1.88", "O85": "Al60 1.76, Al51 1.79, Al82 1.92", "Al63": "O77 1.72, O52 1.79, O66 1.80, O48 1.81", "Al60": "O67 1.76, O85 1.76, O47 1.77, O48 1.79", "Al62": "O80 1.75, O67 1.79, O53 1.79, O69 1.83", "Al51": "O85 1.79, O38 1.80, O64 1.82, O59 1.85"}, "gap_eV": {"r²SCAN+rVV10": 4.07, "HSE06-D3(BJ)": 5.1}, "dipole_e_Å": -1.22, "positions_Å": "Al51 5.98 -0.50 11.75; Al60 8.16 1.92 12.06; Al62 6.11 3.45 13.72; Al63 11.06 1.40 13.57; Al72 7.09 -2.19 13.90; Al82 6.81 0.66 14.44; O84 8.17 1.27 15.23; O85 7.17 0.56 12.56"}, {"state": "Al(Me₂amd)₃", "formula": "AlC₁₂H₂₇N₆", "bonded_neighbours_Å": {"Al1": "N32 1.99, N6 1.99, N17 1.99, N2 1.99, N36 1.99, N21 1.99, C4 2.42, C34 2.42, C19 2.42"}, "bader_charges_e": {"Al1": 2.55, "N2": -1.42, "N6": -1.42, "N17": -1.42, "N21": -1.42, "N32": -1.42, "N36": -1.42}, "homo_lumo_gap_eV": {"r²SCAN+rVV10": 4.02, "HSE06-D3(BJ)": 4.25}, "positions_Å": "Al1 10.33 9.35 9.61; N2 10.95 10.86 10.74; C3 11.96 11.88 10.86; C4 10.08 10.56 11.69; C5 9.90 11.29 12.98; N6 9.37 9.49 11.34; C7 8.26 9.01 12.12; H8 12.56 11.87 9.96; H9 12.64 11.71 11.71; H10 11.54 12.89 10.97; H11 8.88 11.66 13.06; H12 10.06 10.61 13.82; H13 10.59 12.13 13.07; H14 7.45 9.74 12.21; H15 8.55 8.72 13.14; H16 7.85 8.13 11.63; N17 11.86 9.25 8.34; C18 12.35 9.67 7.06; C19 12.45 8.31 9.07; C20 13.76 7.68 8.71; N21 11.71 8.02 10.13; C22 12.15 7.15 11.19; H23 13.37 10.07 7.10; H24 12.34 8.86 6.32; H25 11.70 10.46 6.68; H26 13.68 7.20 7.73; H27 14.07 6.95 9.44; H28 14.53 8.45 8.62; H29 11.36 7.12 11.95; H30 12.32 6.12 10.86; H31 13.06 7.49 11.68; N32 9.02 10.31 8.46; C33 8.49 11.59 8.10; C34 8.47 9.17 8.08; C35 7.32 9.08 7.13; N36 9.08 8.14 8.65; C37 8.80 6.76 8.33; H38 8.47 11.76 7.02; H39 7.47 11.75 8.47; H40 9.12 12.37 8.54; H41 6.46 9.64 7.52; H42 7.01 8.06 6.94; H43 7.58 9.55 6.17; H44 9.49 6.14 8.90; H45 7.78 6.46 8.60; H46 8.95 6.52 7.27"}, {"state": "AlF₃", "formula": "AlF₃", "bonded_neighbours_Å": {"Al1": "F4 1.63, F3 1.63, F2 1.63"}, "bader_charges_e": {"Al1": 2.6, "F4": -0.87}}]}, "notes_on_the_results": {"doubts": ["In the surface with 2 Me₂amd on its Al atom and 2 F fewer the ligands come within 2.9 Å of their periodic images, so its energy is that of a crowded layer.", "In the surface with 3 Me₂amd on its Al atom and 3 F fewer the ligands come within 2.3 Å of their periodic images, so its energy is that of a crowded layer."]}, "run_times": ["r²SCAN+rVV10 relaxation in our DFT code, with the learned potential PET-MAD choosing the steps, 15 runs (99 to 145 atoms): 34 to 134 s each on 16 vCPUs (AMD EPYC, AMD EPYC 9755, Intel Xeon, Intel Xeon 6975P-C).", "r²SCAN+rVV10 single point in our DFT code, with a search for lower electronic states, 15 runs (99 to 145 atoms): 38 to 204 s each on 16 vCPUs (AMD EPYC, AMD EPYC 9755, Intel Xeon).", "search for low forms with the learned potential PET-MAD and D3(BJ), 9 runs (99 to 145 atoms): 1,961 to 5,235 s each on 16 vCPUs (AMD EPYC).", "search for low forms with the learned potential PET-MAD and D3(BJ) (103 atoms): 2,153 s on 32 vCPUs (Intel Xeon).", "rev-vdW-DF2 single point in our DFT code, with a search for lower electronic states, 5 runs (99 to 145 atoms): 43 to 149 s each on 16 vCPUs (AMD EPYC, AMD EPYC 9755, Intel Xeon).", "RPBE single point in our DFT code, with a search for lower electronic states, 5 runs (99 to 145 atoms): 21 to 65 s each on 16 vCPUs (AMD EPYC, AMD EPYC 9755).", "HSE06-D3(BJ) single point in our DFT code, with a search for lower electronic states, 2 runs (99 to 103 atoms): 13 to 14 s each on one H200.", "ωB97M-V single point in our DFT code, with a search for lower electronic states, 2 runs (99 to 103 atoms): 22 to 26 s each on one H200.", "HSE06-D3(BJ) single point in our DFT code, with a search for lower electronic states (131 atoms): 21 s on one H100.", "ωB97M-V single point in our DFT code, with a search for lower electronic states (131 atoms): 24 s on one H100.", "HSE06-D3(BJ) single point in our DFT code, with a search for lower electronic states, 2 runs (99 to 145 atoms): 328 to 443 s each on 16 vCPUs (Intel Xeon).", "ωB97M-V single point in our DFT code, with a search for lower electronic states, 2 runs (99 to 145 atoms): 531 to 906 s each on 16 vCPUs (Intel Xeon).", "search for a molecule's low forms with the learned potential OrbMol-v2, 4 runs (2 to 46 atoms): 16 to 192 s each on 8 vCPUs (AMD EPYC, Intel Xeon).", "r²SCAN+rVV10 relaxation of a molecule in our DFT code, with the learned potential OrbMol-v2 choosing the steps, 5 runs (2 to 46 atoms): 12 to 126 s each on 16 vCPUs (AMD EPYC).", "r²SCAN+rVV10 single point of a molecule in our DFT code, with a search for lower electronic states, 4 runs (2 to 16 atoms): 29 to 47 s each on 8 vCPUs (AMD EPYC).", "rev-vdW-DF2 single point of a molecule in our DFT code, with a search for lower electronic states, 3 runs (2 to 16 atoms): 18 to 47 s each on 8 vCPUs (AMD EPYC).", "RPBE single point of a molecule in our DFT code, with a search for lower electronic states, 3 runs (2 to 16 atoms): 9 to 29 s each on 8 vCPUs (AMD EPYC).", "HSE06-D3(BJ) single point of a molecule in our DFT code, with a search for lower electronic states, 2 runs (16 to 46 atoms): 27 to 147 s each on 16 vCPUs (AMD EPYC).", "ωB97M-V single point of a molecule in our DFT code, with a search for lower electronic states (16 atoms): 129 s on 16 vCPUs (AMD EPYC).", "HSE06-D3(BJ) single point of a molecule in our DFT code, with a search for lower electronic states, 2 runs (2 to 4 atoms): 19 to 20 s each on 8 vCPUs (AMD EPYC).", "ωB97M-V single point of a molecule in our DFT code, with a search for lower electronic states, 2 runs (2 to 4 atoms): 63 to 66 s each on 8 vCPUs (AMD EPYC).", "r²SCAN+rVV10 single point of a molecule in our DFT code, with a search for lower electronic states (46 atoms): 91 s on 16 vCPUs (AMD EPYC).", "rev-vdW-DF2 single point of a molecule in our DFT code, with a search for lower electronic states (46 atoms): 65 s on 16 vCPUs (Intel Xeon).", "RPBE single point of a molecule in our DFT code, with a search for lower electronic states (46 atoms): 68 s on 16 vCPUs (Intel Xeon).", "a run of our DFT code that needed more memory (46 atoms): 228 s on 16 vCPUs (Intel Xeon).", "ωB97M-V single point of a molecule in our DFT code, with a search for lower electronic states (46 atoms): 664 s on 32 vCPUs (AMD EPYC 9755)."]}